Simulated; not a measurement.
{"series": "The size of Cu on a site of Ni in metals", "what_changes": "the host", "about": "These values are gathered from the members' own records, and the series may have further members that aren't given here. A pair of members is compared in the methods that have both. The methods disagree on it if two put it in opposite orders, each by more than any stated margin, and it's otherwise too close to tell if one is within that margin. Signs are counted likewise. A percentage is null where the mean size is within the margin. Agreement between methods doesn't show that they're right.", "quantities": [{"quantity": "the relaxation volume, in Å³", "methods_and_checks": ["Plane-wave PAW DFT, from supercells' stresses, with each method on its own lattice. On about 4×4×4 k-points the main method (PBEsol, or RPBE in Fe, Co and Ni) missed 63 measured volumes of solutes and vacancies in elemental metals by just over 25% of their mean size on average, with every clear sign right, which narrowly fails a mark that was set beforehand. It was worst in iron and for both vacancies that were checked, whose contractions came out about twice the measured ones. No compound was checked. The series' departures from straight lines depend on the k-mesh, and are unsure."], "members": [{"member": "B2 NiAl", "PBEsol": 2.0, "r²SCAN": 2.0, "RPBE": 2.2}, {"member": "fluorite-type NiSi2", "PBEsol": 4.9, "r²SCAN": 5.2, "RPBE": 5.5}, {"member": "orthorhombic NiSi", "PBEsol": 2.1, "r²SCAN": 2.3, "RPBE": 2.6}], "agreement": {"margin": 0.7, "all methods": {"on_each_member's_sign": {"agree": 3, "disagree": 0}, "on_each_pair's_order": {"agree": 2, "disagree": 0, "too_close_to_tell": 1}}, "r²SCAN against PBEsol": {"on_each_member's_sign": {"agree": 3, "disagree": 0}, "on_each_pair's_order": {"agree": 2, "disagree": 0, "too_close_to_tell": 1}, "mean_difference": 0.167, "mean_absolute_difference_as_percent_of_the_mean_size": 5.6, "mean_absolute_difference_in_changes_between_members_as_percent_of_their_mean_size": 10.3}, "RPBE against PBEsol": {"on_each_member's_sign": {"agree": 3, "disagree": 0}, "on_each_pair's_order": {"agree": 2, "disagree": 0, "too_close_to_tell": 1}, "mean_difference": 0.433, "mean_absolute_difference_as_percent_of_the_mean_size": 14.4, "mean_absolute_difference_in_changes_between_members_as_percent_of_their_mean_size": 13.8}}}]}